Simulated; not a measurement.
{"formula": "Sr3Tc2O7", "space_group": "I4/mmm", "property": "relaxed structure and formation energy", "method": {"name": "r²SCAN", "program": "dft", "known_error": "On oxides and halides in our tests, it missed measured formation enthalpies by 0.07 eV per atom and volumes by 1% on average. Its competing phases and elements may have used any of our builds. Put on one zero, their energies agreed within 0.13 meV per atom in nine of ten, but about one magnetic run in fifty ended in another state."}, "notes": ["A learned potential took the relaxation's first steps, and DFT finished it. No distortion of lower symmetry was looked for, except any that an order of spins or orbitals brings, so the crystal may be unstable against one.", "The hull is built from a list of measured and predicted phases of these elements, in the same method. Most of those were relaxed by a learned potential and then loosely by DFT, which in a few left the potential's cell as it was.", "In our tests the cohesive energies of 22 transition metals missed by 0.4 eV per atom on average, and a compound carries its elements' errors in proportion.", "The density takes Tc's mass number as 98.", "A label such as Sr1 counts that element's sites, in the structure's order.", "The formation energy is relative to fcc Sr (ferromagnetic in r²SCAN, unlike the real metal; the moments lower that metal by about 8 meV per Sr atom), hcp Tc and O₂ molecules.", "Our list of phases has no other structure of this formula, so none was compared.", "Technetium has no stable isotope, so this crystal is radioactive.", "Its gap is called direct or indirect in the zone of the magnetic cell, which is twice as large as the crystal's primitive cell and folds its bands.", "r²SCAN can choose the wrong magnetic order, or give one to a crystal that really has none."], "caution": "Some of these results are doubtful; see the notes after them.", "structure": {"cell": {"a": 3.945, "c": 20.561}, "sites": [["Sr", "2a", 0, 0, 0], ["Sr", "4e", 0, 0, 0.1852], ["Tc", "4e", 0, 0, 0.4018], ["O", "2b", 0, 0, 0.5], ["O", "4e", 0, 0, 0.3037], ["O", "8g", 0, 0.5, 0.0973]], "relaxed_in": "r²SCAN", "before_relaxation": {"source": "a calculated one from the Alexandria database", "space_group": "I4/mmm", "cell": {"a": 3.968, "c": 20.776}, "sites": [["Sr", "2a", 0, 0, 0], ["Sr", "4e", 0, 0, 0.1857], ["Tc", "4e", 0, 0, 0.4025], ["O", "2b", 0, 0, 0.5], ["O", "4e", 0, 0, 0.3035], ["O", "8g", 0, 0.5, 0.0971]]}}, "values": {"formation_energy_eV_per_atom": -2.541, "energy_above_hull_meV_per_atom": 0, "cohesive_energy_eV_per_atom": 5.69, "band_gap_eV": 1.61, "gap_is_direct": false, "least_direct_gap_eV": 1.85, "density_g_per_cm3": 5.92, "volume_Å3_per_atom": 13.33, "magnetic_order": "antiferromagnetic", "kind_of_order_is_decided_in_this_method": true, "net_moment_μB_per_formula_unit": 0.0, "dimensions_of_bonding": 3, "is_polar": false, "nearest_neighbours_Å": {"Tc–O": 1.97, "Sr–O": 2.44}, "neighbours": {"Sr1": "12 O (4 at 2.79 and 8 at 2.81 Å) [SrO₁₂ cuboctahedron]", "Sr2": "9 O (1 at 2.44, 4 at 2.68 and 4 at 2.80 Å)", "Tc": "6 O (4 at 1.97 and 2 at 2.02 Å) [TcO₆ octahedron]", "O1": "2 Tc at 2.02 Å (180° apart) and 4 Sr at 2.79 Å", "O2": "1 Tc at 2.02 Å and 5 Sr (1 at 2.44 and 4 at 2.80 Å)", "O3": "2 Tc at 1.97 Å (179° apart) and 4 Sr (2 at 2.68 and 2 at 2.81 Å)"}, "shortest_distances_of_other_pairs_Å": {"Sr–Tc": 3.31, "Sr–Sr": 3.81, "Tc–Tc": 3.95}, "lowest_mixture_of_other_formulas": [{"formula": "Sr2TcO4", "space_group": "I4/mmm", "share_of_atoms": 0.583, "formation_energy_eV_per_atom": -2.622, "structure_is_from": "the Materials Project"}, {"formula": "SrTcO3", "space_group": "Imma", "share_of_atoms": 0.417, "formation_energy_eV_per_atom": -2.427, "structure_is_from": "the Materials Project"}], "energy_above_that_mixture_meV_per_atom": -1}, "notes_on_the_results": {"notes": ["Through its 12 O, Sr1 shares faces with 6 Sr and 8 Tc, and corners with 12 Sr. Through its 9 O, Sr2 shares faces with 5 Sr and 4 Tc, edges with 4 Sr, and corners with 8 Sr and 1 Tc. Through its 6 O, Tc shares faces with 8 Sr, and corners with 1 Sr and 5 Tc (Tc–O–Tc 179 to 180°).", "The relaxed crystal is itself among the listed phases, one built by analogy with a form of Sr₃Ru₂O₇.", "Without a U, the gap in r²SCAN of a compound with moments on an open d shell can be several times too narrow."]}, "run_times": {"relaxation_and_ground_state": ["The learned potential PET-MAD, first guess at the structure, which DFT may not use (12 atoms): 14 s on 4 vCPUs (Intel Xeon).", "r²SCAN single point, 5 runs (12 atoms): from 5 s (243 k-points, light settings) to 12 s (243 k-points, spin-polarised, light settings) on 4 vCPUs (AMD EPYC), summing to 40 s.", "r²SCAN single point, 8 runs (spin-polarised): from 7 s (24 atoms, 100 k-points, light settings) to 28 s (24 atoms, 189 k-points) on 16 vCPUs, summing to 1.7 min.", "r²SCAN relaxation, 2 runs (spin-polarised): 14 s (12 atoms, 256 k-points, 8 steps) and 21 s (24 atoms, 32 k-points, 6 steps) on 16 vCPUs (Intel Xeon).", "r²SCAN single point with band energies, 2 runs (24 atoms, 189 k-points, spin-polarised): 31 s (bands at 22 k-points) and 41 s (bands at 45 k-points) on 16 vCPUs (Intel Xeon).", "Together these used 60 vCPU-minutes."]}}